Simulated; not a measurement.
{"formula": "CsPbCl3", "space_group": "Pm-3m", "property": "an insulator's quasiparticle gap, as photoemission measures it", "method": {"name": "G₀W₀, starting from the crystal as relaxed in r²SCAN+rVV10", "program": "dft", "settings": {"start": "r²SCAN"}, "as_run": ["G₀W₀ from r²SCAN, by the DFT code, on the structure that r²SCAN+rVV10 relaxed in the DFT code, with the screening's full dependence on frequency and without spin–orbit coupling or phonons."], "by_quantity": ["band gap, least direct gap: G₀W₀ from r²SCAN"], "in_general": "One step of many-body perturbation theory corrects a starting functional's band edges for screened exchange and correlation. Excitons, phonons and spin–orbit coupling, which usually lower absorption edges, are left out. Started from r²SCAN it averaged 0.1 eV above 24 simple solids' measured gaps, and started from HSE06 0.3, scattering by 0.2. From r²SCAN, shallow filled d levels left gaps too narrow, by 1.4 eV in CuCl and 0.5 in ZnO, probably partly because our basis is incomplete. The DFT code calculates the quasiparticle levels. Our own scripts extrapolate them in plane waves and k-points, interpolate the corrections onto the crystal's denser bands, and for heavy atoms may estimate spin–orbit coupling from its effect in r²SCAN."}, "notes": ["G₀W₀ from r²SCAN, by the DFT code, on the structure that r²SCAN+rVV10 relaxed in the DFT code, with the screening's full dependence on frequency and without spin–orbit coupling or phonons."], "structure": {"cell": {"a": 5.627}, "sites": [["Cs", "1a", 0, 0, 0], ["Pb", "1b", 0.5, 0.5, 0.5], ["Cl", "3c", 0, 0.5, 0.5]], "relaxed_in": "r²SCAN+rVV10", "starting_structure": "a calculated one from the Materials Project"}, "values": {"band_gap_by_G₀W₀_from_r²SCAN_in_eV": 3.79, "least_direct_gap_by_G₀W₀_from_r²SCAN_in_eV": 3.79, "excess_of_the_least_direct_gap_over_the_band_gap_by_G₀W₀_from_r²SCAN_in_eV": 0}, "notes_on_the_results": {"notes": ["Band gap by G₀W₀: 3.79 eV, direct, at R.", "In r²SCAN without rVV10, G₀W₀'s two edge states lie 2.35 eV apart. With bare exact exchange in place of r²SCAN's exchange and correlation they would lie 7.4 eV apart, so screening takes back 3.6 eV. The quasiparticles' weights Z are 0.80 at the top and 0.82 at the bottom.", "Convergence: 128 k-points, with the screening and the empty bands cut off at 100 eV, give an unconverged 3.41 eV. Extrapolating the mesh, from 54 and 128 points, changes that by 0.00 eV. Extrapolating the basis, by runs with harder PAW files and cutoffs of up to 260 eV on a coarser mesh, and by a remainder that is fitted to higher cutoffs in small cells, changes it by +0.39 eV. The numerical error is about ±0.08 eV, mostly from the basis.", "Spin–orbit coupling narrows r²SCAN's gap by 1.28 eV, and with its effect on each edge G₀W₀ would give about 2.51 eV."], "on_the_method": {"caveats": ["The numerical error is about ±0.08 eV, mostly from the basis."], "uncertainty_of_the_calculation": {"band gap": "0.08 eV"}}}, "run_times": {"this_calculation": ["G₀W₀@r²SCAN quasiparticle energies with their ground state, 7 runs (5 atoms): from 17 s (2 k-points, 427 bands, 100 eV screening cutoff) to 5.8 min (2 k-points, 1,722 bands, 260 eV screening cutoff) on 4 vCPUs, summing to 11 min.", "G₀W₀@r²SCAN quasiparticle energies with their ground state (5 atoms, 128 k-points, 427 bands, 100 eV screening cutoff): 89 s on 16 vCPUs (AMD EPYC).", "r²SCAN+rVV10 single point with band energies (5 atoms, 54 k-points, bands at 16 k-points): 4 s on 4 vCPUs (AMD EPYC).", "r²SCAN single point, 2 runs (5 atoms): 2 s (54 k-points) and 3 s (256 k-points) on 4 vCPUs (AMD EPYC).", "r²SCAN single point with band energies, 2 runs (5 atoms, 54 k-points): 2 s (bands at 11 k-points) and 7 s (bands at 36 k-points) on 4 vCPUs.", "r²SCAN+SOC single point with band energies (5 atoms, 54 k-points, with a search for the band edges over many further k-points): 10 s on 16 vCPUs (AMD EPYC).", "Together these used 71 vCPU-minutes."]}}